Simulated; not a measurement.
{"formula": "Sr2GaAlS5", "space_group": "Cmc2_1", "property": "second-order optical susceptibility", "method": {"name": "r²SCAN perturbation theory to third order, for the electrons at low frequency with the ions held", "program": "The DFT code, with our own scripts for the figures over directions", "known_error": "In our tests on 17 crystals with gaps over 1.5 eV in r²SCAN, a main entry was typically 15% from the one measured with infrared light and at worst 3 times it, in NaNO₂, and small entries were far rougher."}, "notes": ["The response has local fields but no excitons, and keeps r²SCAN's own gap, which is about 2.5 eV on its k-mesh, though a mesh can miss the band edges.", "d is half of χ⁽²⁾, in Voigt's notation with x, y and z along a, b and c. Symmetry, and Kleinman's at low frequency, gives the entries that aren't listed, and all change sign in the inverted crystal.", "A powder's d is Kurtz and Perry's root mean square over orientations, which ignores phase matching. The largest d is a size, without its sign.", "Miller's ratio is the powder's d over the cube of the mean linear susceptibility.", "The remaining notes are on the crystal's structure and ground state.", "The gap in r²SCAN is typically 20 to 30% too narrow, by our tests."], "structure": {"cell": {"a": 3.729, "b": 17.856, "c": 12.011}, "sites": [["Sr", "4a", 0, 0.1155, 0], ["Sr", "4a", 0, 0.1249, 0.3768], ["Ga", "4a", 0, 0.4378, 0.232], ["Al", "4a", 0, 0.2247, 0.6558], ["S", "4a", 0, 0.045, 0.6249], ["S", "4a", 0, 0.2848, 0.0244], ["S", "4a", 0, 0.3125, 0.2875], ["S", "4a", 0, 0.3494, 0.6849], ["S", "4a", 0, 0.4955, 0.3961]], "relaxed_in": "r²SCAN", "starting_structure": "a calculated one from the Alexandria database"}, "values": {"powder_d_pm_per_V": 3.85, "largest_d_with_pump_and_harmonic_polarised_alike_pm_per_V": 6.84, "light_polarised_for_that_d": "at θ = 51° from z and φ = 0° from x", "d_pm_per_V": {"d31": -5.42, "d33": -2.62, "d32": 0.7}, "refractive_indices_for_light_polarised": {"along a": 2.308, "along b": 2.227, "along c": 2.273}, "miller_ratio_pm_per_V": 0.054}, "ground_state": {"method": "r²SCAN", "program": "dft", "energy_above_hull_meV_per_atom": 82, "magnetic_order": "none"}, "run_times": {"this_property": ["r²SCAN DFPT Raman tensors and χ⁽²⁾ with their ground state (18 atoms, 24 k-points, 192-point k-mesh for the density and further k-points of its own for the field's response): 2.8 min on 16 vCPUs (AMD EPYC)."]}}